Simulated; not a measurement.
{"material": "amorphous Sn₃₆In₃₅Zr₁₇Zn₁₂ oxide", "nominal_atomic_percent": {"In": 12.94, "O": 63.03, "Sn": 13.31, "Zn": 4.44, "Zr": 6.28}, "how_its_cells_were_made": "The learned potential PET-MAD-S 1.6 cooled 6 melts of about 99 atoms (starting temperature 3500 to 4300 K) at 77 to 96 K/ps, with its pressure corrected to DFT's, to 45% of their starting temperature, and then to 300 K in a few ps. VASP, in r²SCAN+rVV10 without spin, then relaxed each glass's atoms and volume at 0 K. Springs kept the hot anions from pairing. So fast a quench leaves more disorder than a real glass has, and the composition may really crystallise or unmix.", "cell": "Number 5 of 6. One cell's values scatter about the glass's.", "atoms_in_the_cell": {"In": 12, "O": 61, "Sn": 13, "Zn": 5, "Zr": 6}, "structure": {"method": "A learned potential's quench, last relaxed in r²SCAN+rVV10 by our DFT code.", "cubic_cell_side_angstrom": 10.675, "positions_angstrom": {"In": [[2.01, 2.79, 5.05], [4.59, 8.12, 8.27], [7.83, 0.03, 3.58], [9.91, 1.05, 6.0], [2.0, 10.61, 3.38], [5.34, 4.22, 1.76], [0.27, 2.48, 8.97], [6.99, 3.46, 9.02], [1.96, 6.02, 7.01], [9.07, 5.99, 7.51], [8.14, 1.23, 0.39], [2.71, 2.18, 0.96]], "O": [[4.85, 6.0, 0.27], [10.62, 7.5, 1.3], [10.38, 5.03, 0.11], [6.01, 0.4, 4.53], [2.1, 3.27, 9.7], [2.75, 4.2, 6.51], [3.19, 4.22, 1.27], [1.07, 1.95, 6.87], [6.15, 3.26, 3.55], [8.83, 7.53, 6.2], [4.77, 3.67, 9.0], [9.33, 10.19, 0.0], [3.51, 8.33, 3.48], [8.66, 2.21, 4.64], [6.78, 3.94, 0.37], [0.63, 8.93, 3.78], [0.34, 5.9, 8.26], [3.48, 8.63, 0.59], [4.25, 10.49, 2.8], [8.47, 8.66, 2.94], [9.06, 4.47, 6.13], [3.76, 1.44, 7.66], [3.46, 6.32, 8.45], [0.74, 8.62, 9.46], [2.76, 1.91, 3.08], [9.37, 1.15, 8.03], [9.78, 4.71, 2.52], [5.68, 4.76, 5.99], [6.47, 7.21, 7.85], [1.27, 10.25, 1.39], [7.82, 5.62, 4.06], [8.49, 2.66, 1.85], [5.22, 5.96, 3.03], [2.88, 10.26, 5.36], [5.32, 9.4, 6.66], [5.9, 8.74, 9.98], [1.06, 0.47, 9.17], [9.06, 7.69, 9.27], [0.73, 2.8, 1.43], [0.35, 9.86, 6.84], [7.87, 9.76, 8.01], [3.62, 0.47, 10.63], [3.04, 9.45, 8.43], [1.95, 6.13, 0.13], [8.54, 10.06, 5.44], [2.32, 6.22, 2.74], [7.72, 6.43, 1.03], [3.3, 7.07, 5.73], [4.1, 2.33, 5.17], [6.7, 2.63, 7.01], [6.87, 0.14, 1.67], [6.2, 7.97, 4.7], [6.56, 1.35, 9.56], [4.87, 2.16, 1.42], [9.03, 2.91, 9.91], [7.88, 5.34, 9.11], [5.72, 8.28, 1.95], [0.59, 1.25, 4.37], [9.6, 0.44, 2.54], [0.82, 4.02, 3.91], [0.54, 6.59, 5.38]], "Sn": [[0.17, 6.84, 10.09], [2.15, 9.76, 10.29], [2.19, 0.2, 7.25], [4.84, 1.71, 3.4], [8.63, 4.45, 0.82], [4.69, 9.5, 4.71], [7.22, 8.64, 6.48], [7.14, 7.14, 9.85], [1.93, 7.43, 4.26], [7.13, 7.14, 2.92], [3.37, 4.94, 9.93], [10.1, 9.31, 1.81], [3.98, 7.1, 1.78]], "Zn": [[4.94, 6.22, 5.02], [4.62, 1.56, 9.36], [10.13, 8.73, 5.39], [9.91, 5.32, 4.49], [7.32, 0.9, 7.76]], "Zr": [[10.13, 2.49, 3.02], [4.5, 3.27, 6.89], [1.09, 4.86, 1.72], [5.24, 9.98, 0.93], [7.34, 3.85, 5.14], [9.82, 9.81, 8.74]]}}, "density": {"method": "The volume that VASP's r²SCAN+rVV10 gave after the learned potential's quench.", "known_error": "It was 4% from the measured density (root mean square) in 45 oxide glasses and dense films.", "g_per_cm3": 6.51}, "thermal_conductivity": {"method": "Calculated by the harmonic theory of Allen and Feldman, in r²SCAN+rVV10 without spin, by our plane-wave PAW DFT code. That relaxed the cell's atoms again at its volume, to 0.003 eV/Å, and found its force constants by perturbation theory, at 500 eV and Γ. They were interpolated to 4×4×4 wavevectors, with the long-ranged forces of the Born charges. A mode's diffusivity sums its couplings to the others by the heat flux, and we gave that sum's delta function a Gaussian's standard deviation of 1.1 meV, which is four spacings of the lower half of the modes. The modes have Bose–Einstein statistics, and the structure is frozen at every temperature. Anharmonicity, the long free paths of sound waves, any electrons' heat and a film's interfaces are left out.", "known_error": "It usually reads low, and it failed its check on films. For about 55 bulk oxide glasses at room temperature, it gave a median 0.8 of the measured value, and 0.65 to 1.1 for eight in ten. About a quarter of those were measured as diffusivities, which we multiplied by our own heat capacities. For 19 oxide and nitride films the median was 0.8 too, but that range was 0.5 to 1.6, and it predicted the changes between one laboratory's films no better than assuming none. In–Zn and In–Ga–Zn oxides read 0.45 to 0.75, and no oxide of Hf or Zr could be checked. Other temperatures are nearly unchecked, and the cold values can be much lower still, as Si₃N₄'s was at 100 K.", "at_300_k_w_per_m_k": 0.851, "along_x_y_and_z_at_300_k_w_per_m_k": [0.91, 0.81, 0.832], "by_temperature_w_per_m_k": {"100 K": 0.439, "150 K": 0.6, "200 K": 0.715, "250 K": 0.795, "300 K": 0.851, "400 K": 0.918, "500 K": 0.954, "600 K": 0.975}}, "dielectric_response": {"method": "Perturbation theory in r²SCAN+rVV10 by our DFT code, on a shifted 2×2×2 mesh, with the ions' part from the harmonic modes at Γ. One soft mode can dominate that part in a cell.", "known_error": "These weren't themselves checked against measurements. In 356 oxide cells both constants were a median 2% above those of a method in VASP, whose static constant erred by about 25% against measured oxides. That one was 1.6 to 1.8 times too high for five of nine films with much La or Zr, and only 0.4 to 0.6 of the four highest measured constants, those of Nb₂O₅, SrTa₂O₆, LaLuO₃ and a bismuth borate.", "electronic_dielectric_constant": 4.43, "static_dielectric_constant": 16.0, "mean_born_charges_e": {"In": 3.35, "O": -2.22, "Sn": 4.15, "Zn": 2.21, "Zr": 5.06}}, "run_times": ["r²SCAN+rVV10 relaxation, perturbation theory with a field and Allen–Feldman sums in our DFT code (97 atoms): 383 s on 16 vCPUs (AMD EPYC)."]}